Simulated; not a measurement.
{"property": "binding energies and charge levels of a defect pair", "host": "zircon, ZrSiO₄", "formula": "ZrSiO4", "space_group": "I4_1/amd", "defect": "Al on a site of Si next to a vacancy of O", "symbol": "Al_Si–v_O", "method": "The defects' values and the gaps are calculated by DFT, and not measured. The main ones are the hybrid HSE06's, with PBE0's and r²SCAN's beside them where those were obtained. The program is the DFT code, a plane-wave PAW code, at 420 eV, with one mean-value k-point in each supercell. In every functional the cell is held at r²SCAN's lattice, and the host's sites and the distances between them are r²SCAN's. At each charge r²SCAN relaxed many starts in the small cell (sites, bonds made or broken, spins and random moves), and the best of those in the main cell. HSE06 then relaxed the best few at the charges that might be stable, with further starts where a carrier might settle on one atom. PBE0, whose gap is wider, relaxed HSE06's lowest states again. Charged cells have Kumagai and Oba's correction (Phys. Rev. B 89, 195205), by our own code, with the static permittivity. Band edges are the perfect crystal's in the same functional, a hybrid's from a coarse mesh plus r²SCAN's change to a fine one, and they aren't shifted to the measured gap. As a check of the size, r²SCAN's lowest structures were relaxed again in the large cell. There is no spin–orbit coupling, dispersion term or vibrational energy. Each run's spin is collinear and fixed. Open shells with no net spin were tried only on dangling bonds in a covalent crystal, or where some moments had turned over by themselves. Holes on separate anions were mostly tried only with parallel spins, so their net spin is undecided.", "known_error": "Against 60 measured levels of pairs, most of them in Si and none a deep one in an oxide, this method's HSE06 missed by 0.09 eV on average and by at most 0.42, so close levels or spins may be in the wrong order, and 14 of the 60 came out metastable or at or beyond a band's edge. Against 18 measured binding energies HSE06 missed by 0.21 eV on average and by at most 0.74, nearly always binding too strongly. Other functionals' values weren't checked against measurements. Levels in wide-gap oxides and nitrides are probably less sure, since they move with the share of exact exchange. The large cell moved about 95% of r²SCAN's levels and bindings by 0.09 eV or less, though it tends to move a layered host's further. Searching 61 defects again, with three times the random moves, found a lower state in HSE06 for 5 of them, by 0.2 to 0.5 eV, and at 7 of 183 stable charges.", "definitions": "The two parts are nearest neighbours of their kinds of site, and an interstitial lies beside its partner or on an atom beside it. A binding energy is the separate parts' energy less the pair's, so it's positive where they attract. At a fixed charge the parts share it in the cheapest way that their counted states allow, which may leave a hole (h⁺) or an electron (e⁻) to the crystal. At a given Fermi level each has its own stable charge, and electrons come and go at that level. A neutral defect is the lowest of its neutral state and its charged ones with their carriers given to the crystal, at the band's edge or self-trapped. Each charge has the lowest sites, shape and spin that were found for it, so a level may join states on unlike sites. Levels are thermodynamic. Stable charges, structures and unlabelled values are HSE06's. A level at or just beyond an edge is of a localised state, and may lie inside the real gap, above all where HSE06's is too narrow. Another functional's values are for the same charges, from its own valence band, and may lie outside its own gap. They're left out where no such state was obtained in it, or its lowest isn't counted. A state isn't counted if a carrier has over 30% of its weight spread on the far half of the atoms, so shallow, hydrogen-like levels are missing, and such a donor or acceptor shows as charged across the gap. Nor is one in which the host breaks down at an extreme charge, by joining its anions with more holes than the parts bring or by further atoms leaving their sites, though most that have a milder charge's shape do count, as do most pairs with v_O at +2. Such states weren't searched in full. A state's energy is its cell's less the perfect cell's, with its electrons exchanged at the valence band's top and no reservoir for its atoms. Its nearest atoms are in Å from its middle. An atom's moment is the spin in its share of the cell, which can be a neighbour's dangling bond's. A small v is a vacancy.", "notes_with_values_in_HSE06_unless_they_name_another_method": ["Some of these results are doubtful; see the notes after them."], "band_gap_eV": {"HSE06": 6.45, "PBE0": 7.23, "r2SCAN": 5.24}, "binding_energies": {"at_fixed_charge": [{"reaction": "Al_Si(0) + v_O(+2) → Al_Si–v_O(+2)", "binding_eV": {"HSE06": 1.04, "PBE0": 1.05, "r2SCAN": 0.74, "r2SCAN_in_the_large_cell": 0.71}}, {"reaction": "Al_Si(-1) + v_O(+2) → Al_Si–v_O(+1)", "binding_eV": {"HSE06": 1.06, "PBE0": 1.07, "r2SCAN": 1.11, "r2SCAN_in_the_large_cell": 1.11}}, {"reaction": "Al_Si(-1) + v_O(+1) → Al_Si–v_O(0)", "binding_eV": {"HSE06": 0.84, "PBE0": 0.84, "r2SCAN": 0.8, "r2SCAN_in_the_large_cell": 0.81}}, {"reaction": "Al_Si(-1) + v_O(0) → Al_Si–v_O(-1)", "binding_eV": {"HSE06": -0.18, "PBE0": -0.18, "r2SCAN": -0.21, "r2SCAN_in_the_large_cell": -0.21}}, {"reaction": "Al_Si(-1) + v_O(-1) → Al_Si–v_O(-2)", "binding_eV": {"HSE06": -0.57, "PBE0": -0.57, "r2SCAN": -0.58, "r2SCAN_in_the_large_cell": -0.58}}], "by_fermi_level_in_HSE06": [{"fermi_level": "the valence band's top", "reaction": "Al_Si(+1) + v_O(+2) + e⁻ → Al_Si–v_O(+2)", "doubt": "Undecided, since in HSE06 it would move by -1.8 eV with the rearranged states that aren't counted.", "binding_eV": {"HSE06": 0.85}}, {"fermi_level": "mid-gap", "reaction": "Al_Si(-1) + v_O(+2) → Al_Si–v_O(+1)", "binding_eV": {"HSE06": 1.06}}, {"fermi_level": "the host's own trapped electron's", "reaction": "Al_Si(-1) + v_O(-2) → Al_Si–v_O(-2) + e⁻", "binding_eV": {"HSE06": -0.97}}], "between_neutral_defects_in_HSE06": {"binding_eV": {"HSE06": 3.26}, "with_their_carriers_in_the_crystal": []}}, "stable_charges_in_HSE06": [2, 1, 0, -1, -2], "charge_transition_levels": [{"transition": "(+2/+1)", "above_valence_band_eV": {"HSE06": 0.58, "PBE0": 0.97, "r2SCAN": -0.26, "r2SCAN_in_the_large_cell": -0.27}, "below_conduction_band_in_HSE06_eV": 5.87}, {"transition": "(+1/0)", "above_valence_band_eV": {"HSE06": 3.94, "PBE0": 4.32, "r2SCAN": 2.99, "r2SCAN_in_the_large_cell": 3.0}, "below_conduction_band_in_HSE06_eV": 2.51}, {"transition": "(0/-1)", "above_valence_band_eV": {"HSE06": 4.05, "PBE0": 4.44, "r2SCAN": 3.24, "r2SCAN_in_the_large_cell": 3.24}, "below_conduction_band_in_HSE06_eV": 2.4}, {"transition": "(-1/-2)", "above_valence_band_eV": {"HSE06": 6.26, "PBE0": 6.66, "r2SCAN": 5.41, "r2SCAN_in_the_large_cell": 5.42}, "below_conduction_band_in_HSE06_eV": 0.19}], "parts_alone": {"Al_Si": {"stable_charges_in_HSE06": [1, 0, -1], "charge_transition_levels": [{"transition": "(+1/0)", "above_valence_band_eV": {"HSE06": 0.19, "PBE0": 0.58}, "below_conduction_band_in_HSE06_eV": 6.26}, {"transition": "(0/-1)", "above_valence_band_eV": {"HSE06": 0.6, "PBE0": 0.99, "r2SCAN": 0.11, "r2SCAN_in_the_large_cell": 0.13}, "below_conduction_band_in_HSE06_eV": 5.85}]}, "v_O": {"stable_charges_in_HSE06": [2, 0, -1, -2], "charge_transition_levels": [{"transition": "(+2/0)", "above_valence_band_eV": {"HSE06": 3.37, "PBE0": 3.76, "r2SCAN": 2.46, "r2SCAN_in_the_large_cell": 2.46}, "below_conduction_band_in_HSE06_eV": 3.08}, {"transition": "(0/-1)", "above_valence_band_eV": {"HSE06": 5.88, "PBE0": 6.28, "r2SCAN": 5.04, "r2SCAN_in_the_large_cell": 5.05}, "below_conduction_band_in_HSE06_eV": 0.57}, {"transition": "(-1/-2)", "above_valence_band_eV": {"HSE06": 5.96, "PBE0": 6.36, "r2SCAN": 5.09, "r2SCAN_in_the_large_cell": 5.09}, "below_conduction_band_in_HSE06_eV": 0.49}], "levels_of_metastable_charges_between": [{"transition": "(+2/+1)", "above_valence_band_eV": {"HSE06": 3.71, "PBE0": 4.09, "r2SCAN": 2.68, "r2SCAN_in_the_large_cell": 2.69}, "below_conduction_band_in_HSE06_eV": 2.74}, {"transition": "(+1/0)", "above_valence_band_eV": {"HSE06": 3.03, "PBE0": 3.42, "r2SCAN": 2.23, "r2SCAN_in_the_large_cell": 2.23}, "below_conduction_band_in_HSE06_eV": 3.42}]}}, "states": [{"method": "HSE06", "charge": 2, "stable_for_fermi_levels_eV": [0.0, 0.58], "net_spin_μB": 1, "structure": "One Al lies between the sites, with 4 O at 1.69 to 1.85 Å. A 4-fold site of Si is empty, 1.68 Å from the Al. A 3-fold site of O is empty, 2.89 Å from the Al. The two empty sites are 1.62 Å apart. Its largest moments, in μB, are 0.93 on O.", "energy_eV": {"HSE06": 664.555}, "of_which_Kumagai_Oba_correction_eV": 0.359, "nearest_atoms": ["Al -0.79 1.20 0.37", "O 1.61 0.20 1.50", "O -0.94 0.03 1.58", "O 0.30 1.23 -0.94", "O -0.78 2.97 0.81", "O -2.57 1.20 -0.13", "Zr 0.39 -3.49 -1.14", "O 0.40 -2.06 -2.90", "Zr 0.40 0.14 -2.76", "O -1.65 -0.15 -2.22", "O 1.58 -3.24 0.71", "O -0.81 -3.24 0.72", "O 2.43 -0.01 -2.21", "Si 0.49 3.30 1.86", "Si -2.88 -0.07 -1.17"], "next_state_found": {"method": "HSE06", "higher_by_eV": {"HSE06": 0.1}, "net_spin_μB": 1, "structure": "One Al lies between the sites, with 5 O at 1.70 to 2.04 Å and 1 Si at 2.53 Å. A 4-fold site of Si is empty, 1.23 Å from the Al. A 3-fold site of O is empty, 2.79 Å from the Al. The two empty sites are 1.62 Å apart. Its largest moments, in μB, are 0.85 on O and 0.10 on O."}}, {"method": "HSE06", "charge": 1, "stable_for_fermi_levels_eV": [0.58, 3.94], "net_spin_μB": 0, "structure": "One Al lies 0.93 Å from a 4-fold site of Si, with 4 O at 1.71 to 1.96 Å. A 3-fold site of O is empty, 2.54 Å from the Al.", "energy_eV": {"HSE06": 665.135}, "of_which_Kumagai_Oba_correction_eV": 0.047, "nearest_atoms": ["Al 0.00 1.01 0.76", "O 0.00 1.45 -0.89", "O 1.28 0.09 1.44", "O -1.28 0.09 1.45", "O 0.00 2.10 2.40", "Zr 0.00 -3.30 -1.18", "O 0.00 -1.86 -2.94", "Zr 0.00 0.36 -2.77", "Zr 0.00 0.08 3.32", "Si 0.00 3.58 1.74", "O 2.04 0.15 -2.24", "O -2.04 0.15 -2.24", "O -1.19 -3.07 0.69", "O 1.20 -3.08 0.68", "O -1.21 3.58 0.66", "O 1.22 3.58 0.66"], "next_state_found": {"method": "HSE06", "higher_by_eV": {"HSE06": 0.05}, "net_spin_μB": 0, "structure": "One Al lies 0.94 Å from a 4-fold site of Si, with 3 O at 1.69 to 1.70 Å. A 3-fold site of O is empty, 2.53 Å from the Al."}}, {"method": "HSE06", "charge": 0, "stable_for_fermi_levels_eV": [3.94, 4.05], "net_spin_μB": 1, "structure": "One Al lies on a 4-fold site of Si, with 3 O at 1.72 Å. A 3-fold site of O is empty, 1.61 Å from the Al. Its largest moments, in μB, are 0.39 on Al, 0.17 on Zr and 0.11 on Zr.", "energy_eV": {"HSE06": 669.074}, "of_which_Kumagai_Oba_correction_eV": 0, "nearest_atoms": ["Al 0.00 0.60 0.53", "O 0.00 1.80 -0.69", "O 1.26 0.58 1.70", "O -1.26 0.58 1.70", "Zr 0.00 -2.78 -0.96", "Zr 0.00 0.70 -2.53", "O 0.00 -1.46 -2.78", "O -1.20 -2.65 0.93", "O 1.20 -2.65 0.93", "O 2.08 0.58 -2.04", "O -2.08 0.58 -2.04", "Zr 0.00 0.61 3.52"], "next_state_found": {"method": "HSE06", "higher_by_eV": {"HSE06": 0.78}, "net_spin_μB": 1, "structure": "One Al lies 0.79 Å from a 4-fold site of Si, with 4 O at 1.69 to 2.05 Å. A 3-fold site of O is empty, 2.41 Å from the Al. Its largest moments, in μB, are 0.34 on Zr and 0.29 on Zr."}}, {"method": "HSE06", "charge": -1, "stable_for_fermi_levels_eV": [4.05, 6.26], "net_spin_μB": 0, "structure": "One Al lies on a 4-fold site of Si, with 3 O at 1.78 Å. A 3-fold site of O is empty, 1.36 Å from the Al.", "energy_eV": {"HSE06": 673.122}, "of_which_Kumagai_Oba_correction_eV": 0.172, "nearest_atoms": ["Al 0.00 0.49 0.47", "O 0.00 1.92 -0.58", "O 1.25 0.67 1.73", "O -1.25 0.67 1.73", "Zr 0.00 -2.54 -0.91", "Zr 0.00 0.77 -2.40", "O 0.00 -1.35 -2.77", "O -1.22 -2.56 1.01", "O 1.22 -2.56 1.01", "O 2.11 0.71 -1.99", "O -2.11 0.71 -1.99"]}, {"method": "HSE06", "charge": -2, "stable_for_fermi_levels_eV": [6.26, 6.45], "net_spin_μB": 1, "structure": "One Al lies on a 4-fold site of Si, with 3 O at 1.79 to 1.80 Å. A 3-fold site of O is empty, 1.34 Å from the Al. Its largest moments, in μB, are 0.67 on Zr.", "energy_eV": {"HSE06": 679.385}, "of_which_Kumagai_Oba_correction_eV": 0.58, "nearest_atoms": ["Al 0.00 0.48 0.47", "O 0.00 1.95 -0.56", "O -1.25 0.68 1.74", "O 1.25 0.68 1.74", "Zr 0.00 -2.42 -0.88", "Zr 0.00 0.75 -2.36", "O 0.00 -1.32 -2.81", "O -1.23 -2.55 1.07", "O 1.23 -2.55 1.07", "O 2.12 0.74 -2.00", "O -2.13 0.74 -2.00"], "next_state_found": {"method": "HSE06", "higher_by_eV": {"HSE06": 0.08}, "net_spin_μB": 1, "structure": "One Al lies on a 4-fold site of Si, with 3 O at 1.79 Å. A 3-fold site of O is empty, 1.36 Å from the Al. Its largest moments, in μB, are 0.53 on Zr and 0.15 on Zr."}}], "search": {"charges_tried": [-3, -2, -1, 0, 1, 2], "r2SCAN_relaxations_in_the_small_cell": 246, "r2SCAN_relaxations_in_the_main_cell": 29, "HSE06_relaxations": 18}, "host_crystal": {"lattice": "relaxed in r²SCAN", "primitive_cell_Å": ["3.3118 3.3118 2.9941", "-3.3118 -3.3118 2.9941", "3.3118 -3.3118 -2.9941"], "atoms_Å": ["Zr 0.0000 -1.6559 0.7485", "Zr 3.3118 -1.6559 2.2456", "Si 3.3118 -1.6559 -0.7485", "Si 0.0000 -1.6559 3.7426", "O 3.3118 -2.8747 -1.8211", "O 0.0000 -0.4371 4.8152", "O 1.2188 -1.6559 2.6700", "O 2.0930 -1.6559 0.3241", "O 0.0000 -3.7489 1.1729", "O 3.3118 0.4371 1.8211", "O -1.2188 -1.6559 2.6700", "O 4.5306 -1.6559 0.3241"], "static_permittivity_in_r2SCAN_xx_yy_zz": [12.6, 12.6, 11.9], "supercells": {"small": {"atoms": 96, "nearest_image_Å": 11.1}, "main": {"atoms": 180, "nearest_image_Å": 13.8, "matrix": [[-3, -2, -2], [2, 0, -1], [0, -1, 2]], "k_point": [0.23, -0.23, -0.25]}, "large": {"atoms": 360, "nearest_image_Å": 16}}}, "notes_on_the_results": {"notes_with_values_in_HSE06_unless_they_name_another_method": ["Al_Si(+2) has a state in which atoms of the host have joined or left their sites to take the further holes, which isn't counted. It would lie under the less positive charges for a Fermi level below 0.87 eV.", "v_O(-2) has another spin within 0.1 eV, so its spin is undecided.", "As the cell gives it, v_O would also take the charge -3 within 0.3 eV of the conduction band. That isn't counted, as those electrons may be the host's own, and so may those of any level as near to that band.", "In HSE06 the host traps an electron by itself, 0.09 eV from the band's edge, so a further one that a defect holds no more than 0.05 eV deeper isn't counted."]}, "run_times": ["search of many r²SCAN relaxations, four at a time, in the small cell, 10 runs (95 to 96 atoms): 814 to 2,469 s each on 16 vCPUs (AMD EPYC).", "r²SCAN relaxation, in the main cell, 34 runs: 53 to 560 s each on 8 vCPUs (AMD EPYC, Intel Xeon).", "HSE06 band edges, in the primitive cell (12 atoms): 13 s on 32 vCPUs (AMD EPYC).", "r²SCAN band edges, in the primitive cell, 2 runs (12 atoms): 6 to 14 s each on 32 vCPUs (AMD EPYC).", "HSE06 relaxation, in the main cell, 19 runs: 6 to 25 s each on one H100.", "r²SCAN relaxation, in the large cell, 6 runs: 5 to 13 s each on one H100.", "PBE0 relaxation, in the main cell, 6 runs: 6 to 12 s each on one H100.", "PBE0 band edges, in the primitive cell (12 atoms): 22 s on 32 vCPUs (AMD EPYC)."]}